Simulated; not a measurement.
{"material": "amorphous SiO₂/largely crystalline HfO₂ with an oxide layer of 75% Ti and 25% W", "family": "dipole layers between amorphous silica and largely crystalline hafnia", "design": {"dopant": "W", "codopant": "Ti", "share": 75}, "added_cations_1e14_per_cm2": {"Ti": 5.44, "W": 1.81}, "method": "Learned potentials made this structure. NEP89 quenched the two films, and PET-MAD relaxed them, and then, with every mass set to 25 u, melted the middle of the stack at 5000 K, held it at 3200 K for 4.5 ps, cooled it to 1400 K in 9 ps and then to 100 K, and relaxed it. r²SCAN at 500 eV (PAW, Γ point, dipole correction) then relaxed it for up to 12 steps, towards 0.12 eV/Å. Atoms tagged 0 stayed where the potentials put them, and those tagged 2 moved as one body. The undoped stacks' and crystalline oxides' values were calculated beforehand in the DFT code, with the same PAW files. A threshold shift is the vacuum step of a blank, which is the same stack with a layer of HfO₂, less this stack's.", "check_against_measurements": "This method missed its check: for six elements, differences between mean shifts were 0.32 V off, where 0.25 was allowed and predicting no change gives 0.44. That supports a large change's direction, and not its size. The other quantities are unchecked. Measured with Ti alone, in other stacks: about +0.25 V for 1 nm of its oxide (Maeng et al., Applied Physics Letters 96, 082905, 2010). No measured shift was compared for W.", "limits": "There is no silicon channel, gate metal or fixed charge, and the layer was put at the interface by hand. The potentials have no explicit long-range electrostatics. PET-MAD's energies favour large dipoles more than r²SCAN's do, so it probably exaggerates differences between layers. The slab's free faces can set its gap. The melt's height is fixed by an assumed volume for each oxide, which the added thickness mostly repeats.", "note": "This is one small glass. Its step scatters from glass to glass by 0.6 to 1.2 V, depending on the layer, so only the mean of many is a prediction. A state's shares are as the DFT code divides it among the atoms, and another division would give other shares.", "zero_of_the_shifts": "The blank only adds HfO₂ to HfO₂, which should shift nothing, yet its vacuum step lies 0.26 ± 0.05 V from that of the stack with no layer, for an unknown cause. So the zero of these shifts is unsure by about that much, and those from the blank were mostly more negative than the measured ones. This layer's mean shift is negative from the blank and positive from the stack with no layer, so the calculation doesn't show which way it moves a threshold.", "threshold_shift_of_all_cells_V": {"mean": -0.244, "standard_error": 0.078, "cells": 125, "mean_from_the_stack_with_no_layer": 0.011}, "r2SCAN": {"vacuum_step_hafnia_less_silica_eV": -0.346, "slab_gap_eV": 3.059, "highest_filled_state_shares": {"O": 0.95, "Si": 0.0, "Hf": 0.04, "Ti": 0.0, "W": 0.0}, "lowest_empty_state_shares": {"O": 0.31, "Si": 0.0, "Hf": 0.03, "Ti": 0.31, "W": 0.35}, "threshold_shift_V": -0.884, "largest_force_left_eV_per_angstrom": 0.107, "dopants": {"Ti": {"effective_coordination_number": 4.09, "oxygen_bond_angstrom": 1.84, "share_of_its_oxygens_on_Si": 0.14, "share_of_its_oxygens_on_Hf": 0.5}, "W": {"effective_coordination_number": 4.64, "oxygen_bond_angstrom": 1.837, "share_of_its_oxygens_on_Si": 0.0, "share_of_its_oxygens_on_Hf": 0.6}}, "Si_O_Si_bridges": 47, "oxygens_on_one_Si": 2, "O_O_bonds": 0}, "structure_from_the_learned_potentials": {"cell_angstrom": [10.5, 10.5, 29.0], "elements": "O Si O O Si Si O O O O O Si O Si O Si O O Si O O O O Si Si O Si O Si O Si O O O Si Si O O Si O O O Si O Si O Si Si Si O O O Si Si O O O Si O O O O O O O Si O O O O O O O O O Hf Hf O O O O O O O O Hf O O O O O O O Hf O O O O O O Hf Hf O O O O Hf O Hf Hf O O O Hf Hf O O O O Hf O O O Hf O Hf O O O Hf Hf Hf O Hf O Hf O Hf Hf Hf Hf O O Hf O O O O Ti O O O Ti O O O Ti O Ti Ti O O O Ti O W O W O O", "tags": "10000011001001100010110110111100101010111001000100110000111000100000101021221112222212211222121221111221111112211112122111212222222222111122111111111111111111111111111111", "positions_angstrom": [[8.363, 9.405, 9.465], [5.124, 1.172, 6.047], [5.323, 3.706, 8.385], [8.865, 1.651, 5.75], [7.66, 2.62, 6.268], [10.136, 1.412, 6.72], [4.071, 4.038, 13.77], [3.928, 0.298, 10.216], [8.237, 4.099, 6.016], [4.528, 6.225, 8.391], [10.339, 8.509, 11.98], [8.641, 9.618, 7.876], [7.549, 8.554, 5.025], [4.732, 1.384, 11.028], [3.672, 2.52, 11.503], [0.167, 6.698, 8.411], [8.772, 8.165, 7.174], [3.753, 8.69, 8.852], [2.88, 9.982, 9.272], [9.89, 0.076, 7.598], [1.629, 4.221, 11.805], [5.445, 1.045, 12.494], [0.75, 8.021, 7.614], [9.705, 7.177, 11.356], [0.986, 9.65, 11.812], [2.434, 0.303, 7.91], [7.336, 8.573, 10.429], [8.114, 7.386, 11.198], [2.529, 3.411, 10.727], [3.299, 4.431, 9.777], [5.025, 7.752, 8.435], [9.002, 6.321, 5.206], [5.998, 1.873, 10.14], [10.246, 2.674, 7.748], [9.56, 1.574, 11.751], [6.013, 2.256, 8.581], [0.271, 0.577, 12.112], [3.163, 4.462, 6.987], [10.49, 2.752, 9.35], [1.353, 3.968, 14.843], [6.686, 9.529, 11.562], [3.552, 1.296, 5.666], [1.809, 5.321, 6.685], [3.443, 5.1, 16.413], [9.44, 5.14, 6.234], [1.423, 5.681, 8.238], [2.34, 0.419, 6.3], [10.497, 4.352, 11.645], [8.935, 7.883, 5.566], [7.305, 10.165, 7.152], [1.65, 9.649, 10.301], [7.9, 3.252, 18.169], [4.047, 4.688, 8.379], [1.264, 8.144, 6.065], [5.156, 1.198, 7.684], [0.493, 4.634, 5.965], [6.168, 7.931, 9.545], [6.9, 0.15, 12.703], [10.163, 4.198, 10.036], [9.471, 5.82, 7.712], [0.996, 1.225, 5.895], [10.416, 8.448, 5.162], [9.99, 5.79, 12.149], [2.024, 6.709, 5.819], [6.22, 2.295, 5.556], [6.49, 9.203, 6.104], [7.465, 2.416, 7.873], [5.609, 8.139, 6.959], [10.373, 7.083, 9.901], [2.268, 9.375, 5.778], [1.556, 2.47, 9.805], [5.518, 10.246, 5.369], [4.4, 5.049, 23.925], [5.441, 5.069, 20.333], [6.884, 10.298, 22.158], [8.359, 3.299, 23.544], [9.393, 6.689, 19.811], [5.508, 8.631, 20.18], [5.385, 3.248, 18.431], [1.635, 3.295, 22.159], [4.402, 8.547, 23.922], [6.882, 3.3, 22.162], [9.607, 3.307, 21.957], [4.403, 1.548, 23.922], [5.901, 9.296, 16.605], [5.77, 5.049, 22.452], [4.36, 10.3, 21.965], [10.449, 2.9, 18.15], [8.16, 4.928, 20.085], [1.635, 6.795, 22.161], [1.96, 1.543, 23.972], [9.654, 1.551, 23.911], [8.222, 1.555, 20.099], [0.521, 5.046, 22.444], [0.288, 8.451, 20.29], [7.214, 8.55, 23.973], [1.959, 5.043, 23.974], [2.907, 1.516, 19.992], [0.148, 10.29, 18.424], [0.763, 5.035, 17.184], [1.37, 1.475, 18.525], [0.524, 8.544, 22.441], [4.356, 6.801, 21.966], [3.043, 5.106, 19.719], [9.39, 10.078, 15.657], [2.74, 10.259, 18.014], [6.743, 1.59, 18.693], [2.611, 3.269, 18.243], [6.846, 8.309, 18.455], [0.525, 1.545, 22.441], [7.215, 1.548, 23.972], [10.077, 7.445, 14.758], [6.957, 1.393, 16.543], [9.24, 10.262, 19.876], [4.072, 3.254, 19.888], [1.96, 8.547, 23.972], [5.113, 0.349, 18.296], [6.884, 6.798, 22.162], [1.637, 10.296, 22.156], [1.435, 8.655, 18.572], [6.946, 10.202, 14.22], [2.949, 8.626, 20.018], [9.653, 5.051, 23.918], [9.395, 3.324, 19.827], [9.655, 8.547, 23.913], [8.36, 6.797, 23.545], [4.355, 3.304, 21.967], [9.607, 6.8, 21.957], [7.213, 5.048, 23.975], [3.105, 3.294, 23.551], [8.361, 10.297, 23.542], [5.772, 1.548, 22.45], [9.61, 10.299, 21.957], [3.107, 10.295, 23.548], [10.268, 7.525, 17.929], [6.682, 4.988, 18.588], [5.476, 1.56, 20.397], [4.134, 6.91, 19.859], [3.107, 6.794, 23.551], [5.773, 8.549, 22.45], [4.062, 10.357, 19.904], [7.904, 6.612, 18.407], [0.18, 5.065, 20.226], [4.212, 10.417, 16.508], [9.827, 3.063, 12.36], [7.763, 10.26, 18.32], [2.422, 6.674, 14.177], [8.237, 8.474, 20.026], [4.928, 2.46, 13.971], [2.006, 9.369, 13.023], [4.245, 1.485, 15.299], [6.764, 4.785, 16.508], [7.465, 3.246, 16.071], [9.539, 1.685, 10.118], [1.252, 1.656, 16.44], [2.578, 6.933, 18.212], [0.342, 3.154, 16.243], [5.389, 6.776, 18.332], [7.466, 10.159, 16.023], [2.122, 8.397, 14.599], [1.25, 8.754, 16.311], [6.527, 2.917, 14.409], [8.146, 1.065, 12.296], [2.775, 4.951, 14.627], [8.041, 8.277, 16.625], [9.852, 8.38, 16.184], [0.256, 1.57, 20.317], [2.374, 5.093, 17.858], [9.189, 3.158, 15.548], [3.62, 9.008, 15.236]]}, "structure_after_r2SCAN": {"cell_angstrom": [10.5, 10.5, 29.0], "elements": "O Si O O Si Si O O O O O Si O Si O Si O O Si O O O O Si Si O Si O Si O Si O O O Si Si O O Si O O O Si O Si O Si Si Si O O O Si Si O O O Si O O O O O O O Si O O O O O O O O O Hf Hf O O O O O O O O Hf O O O O O O O Hf O O O O O O Hf Hf O O O O Hf O Hf Hf O O O Hf Hf O O O O Hf O O O Hf O Hf O O O Hf Hf Hf O Hf O Hf O Hf Hf Hf Hf O O Hf O O O O Ti O O O Ti O O O Ti O Ti Ti O O O Ti O W O W O O", "tags": "10000011001001100010110110111100101010111001000100110000111000100000101021221112222212211222121221111221111112211112122111212222222222111122111111111111111111111111111111", "positions_angstrom": [[8.364, 9.41, 9.461], [5.124, 1.172, 6.047], [5.323, 3.706, 8.385], [8.865, 1.651, 5.75], [7.66, 2.62, 6.268], [10.136, 1.412, 6.72], [4.137, 4.123, 13.641], [3.939, 0.284, 10.213], [8.237, 4.099, 6.016], [4.528, 6.225, 8.391], [10.364, 8.533, 11.958], [8.641, 9.618, 7.876], [7.549, 8.554, 5.025], [4.721, 1.387, 11.019], [3.653, 2.518, 11.459], [0.167, 6.698, 8.411], [8.772, 8.165, 7.174], [3.753, 8.69, 8.852], [2.881, 9.982, 9.27], [9.89, 0.076, 7.598], [1.622, 4.237, 11.774], [5.439, 1.069, 12.479], [0.75, 8.021, 7.614], [9.713, 7.202, 11.357], [0.986, 9.694, 11.785], [2.434, 0.303, 7.91], [7.333, 8.586, 10.428], [8.122, 7.413, 11.204], [2.513, 3.416, 10.704], [3.285, 4.439, 9.761], [5.025, 7.752, 8.435], [9.002, 6.321, 5.206], [5.992, 1.87, 10.134], [10.246, 2.674, 7.748], [9.539, 1.606, 11.738], [6.013, 2.256, 8.581], [0.252, 0.609, 12.084], [3.163, 4.462, 6.987], [10.479, 2.768, 9.349], [1.428, 4.045, 14.71], [6.678, 9.556, 11.539], [3.552, 1.296, 5.666], [1.809, 5.321, 6.685], [3.534, 5.186, 16.274], [9.44, 5.14, 6.234], [1.423, 5.681, 8.238], [2.34, 0.419, 6.3], [10.493, 4.375, 11.635], [8.935, 7.883, 5.566], [7.305, 10.165, 7.152], [1.631, 9.675, 10.268], [7.987, 3.326, 18.07], [4.047, 4.688, 8.379], [1.264, 8.144, 6.065], [5.156, 1.198, 7.684], [0.493, 4.634, 5.965], [6.174, 7.932, 9.538], [6.888, 0.176, 12.682], [10.159, 4.219, 10.023], [9.471, 5.82, 7.712], [0.996, 1.225, 5.895], [10.416, 8.448, 5.162], [9.999, 5.814, 12.141], [2.024, 6.709, 5.819], [6.22, 2.295, 5.556], [6.49, 9.203, 6.104], [7.465, 2.416, 7.873], [5.609, 8.139, 6.959], [10.359, 7.092, 9.89], [2.268, 9.375, 5.778], [1.543, 2.476, 9.782], [5.518, 10.246, 5.369], [4.459, 5.141, 23.817], [5.511, 5.157, 20.224], [6.944, 10.39, 22.05], [8.419, 3.391, 23.437], [9.466, 6.779, 19.715], [5.574, 8.722, 20.063], [5.465, 3.34, 18.323], [1.694, 3.387, 22.051], [4.461, 8.639, 23.814], [6.941, 3.392, 22.054], [9.666, 3.399, 21.849], [4.462, 1.64, 23.814], [5.981, 9.364, 16.563], [5.829, 5.141, 22.344], [4.419, 10.392, 21.857], [10.547, 3.004, 18.035], [8.233, 5.003, 19.987], [1.694, 6.887, 22.053], [2.019, 1.635, 23.864], [9.714, 1.642, 23.803], [8.297, 1.636, 20.005], [0.58, 5.138, 22.336], [0.358, 8.542, 20.177], [7.273, 8.642, 23.865], [2.018, 5.135, 23.866], [2.978, 1.604, 19.859], [0.233, 10.375, 18.312], [0.848, 5.142, 17.068], [1.443, 1.562, 18.404], [0.583, 8.636, 22.334], [4.415, 6.893, 21.859], [3.118, 5.193, 19.594], [9.448, 10.155, 15.581], [2.818, 10.325, 17.881], [6.822, 1.679, 18.604], [2.697, 3.365, 18.109], [6.917, 8.385, 18.365], [0.584, 1.637, 22.333], [7.274, 1.64, 23.864], [10.074, 7.491, 14.652], [7.016, 1.478, 16.446], [9.324, 10.35, 19.768], [4.147, 3.342, 19.777], [2.019, 8.638, 23.865], [5.188, 0.464, 18.2], [6.943, 6.89, 22.055], [1.696, 10.388, 22.048], [1.512, 8.735, 18.459], [6.956, 10.237, 14.193], [3.018, 8.712, 19.907], [9.712, 5.143, 23.81], [9.478, 3.41, 19.718], [9.714, 8.639, 23.805], [8.42, 6.889, 23.438], [4.414, 3.396, 21.859], [9.666, 6.891, 21.849], [7.272, 5.14, 23.867], [3.164, 3.386, 23.443], [8.42, 10.389, 23.435], [5.831, 1.64, 22.343], [9.67, 10.391, 21.849], [3.166, 10.386, 23.44], [10.349, 7.613, 17.817], [6.768, 5.072, 18.495], [5.546, 1.653, 20.289], [4.204, 6.99, 19.753], [3.166, 6.886, 23.443], [5.832, 8.641, 22.342], [4.131, 10.442, 19.801], [7.986, 6.696, 18.319], [0.252, 5.16, 20.109], [4.31, 10.501, 16.424], [9.813, 3.092, 12.345], [7.856, 10.351, 18.2], [2.486, 6.758, 14.041], [8.308, 8.572, 19.921], [4.99, 2.554, 13.92], [2.057, 9.464, 12.956], [4.315, 1.602, 15.259], [6.883, 4.881, 16.41], [7.554, 3.333, 15.975], [9.51, 1.716, 10.105], [1.318, 1.722, 16.313], [2.662, 7.018, 18.092], [0.436, 3.233, 16.129], [5.468, 6.85, 18.233], [7.551, 10.246, 15.991], [2.233, 8.478, 14.518], [1.314, 8.819, 16.17], [6.601, 2.998, 14.321], [8.12, 1.103, 12.261], [2.847, 5.039, 14.507], [8.112, 8.32, 16.525], [9.902, 8.435, 16.076], [0.328, 1.66, 20.196], [2.463, 5.181, 17.726], [9.274, 3.217, 15.438], [3.729, 9.106, 15.13]]}, "run_times": ["melt and quench of 2 cells with the learned potential PET-MAD, 64 runs (170 atoms): 3,708 to 6,446 s each on 4 vCPUs (AMD EPYC).", "r²SCAN relaxation, 128 runs (170 atoms): 111 to 1,023 s each on 16 vCPUs (AMD EPYC, Intel Xeon).", "HSE06 single point, 4 runs (170 atoms): 633 to 946 s each on 16 vCPUs (AMD EPYC, Intel Xeon)."]}